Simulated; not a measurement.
{"formula": "NiAlS2", "space_group": "I2_12_12_1", "property": "refractive index and optical absorption", "method": {"name": "r²SCAN by independent particles, moved to HSE06's gap, without excitons, local fields, phonons or spin–orbit coupling", "program": "dft", "known_error": "We have no test on magnets, and in our tests on 54 other crystals with direct gaps over 1.2 eV, it missed the refractive index measured below the gap by 3% on average."}, "notes": ["HSE06 can open a false gap in a magnetic chalcogenide, pnictide or intermetallic compound of V, Cr, Fe, Co or Ni that is really a metal, or make a real gap far too wide: in one of our tests three times the measured one.", "The onsets share the error of HSE06's gap. In our tests on 44 magnetic insulators of 3d metals, HSE06 missed the measured gap, mostly an edge of absorption, by 0.7 eV on average, and was usually too wide.", "Coordinates of k are in the reciprocal axes of the conventional cell.", "The remaining notes are on the crystal's structure and ground state.", "r²SCAN's large moments can open a gap in a chalcogenide or pnictide of Fe, Co or Ni that is really a metal, as FeSe is, though a real gap may also be over twice as wide.", "r²SCAN can choose the wrong magnetic order, or give one to a crystal that really has none."], "caution": "Some of these results are doubtful; see the notes after them.", "values": {"refractive_index_at_long_wavelengths": 2.91, "electronic_permittivity": 8.51, "refractive_index_at_589_nm": 4.81, "refractive_index_at_589_nm_by_polarisation": {"along a": 5.42, "along b": 3.17, "along c": 5.83}, "birefringence_at_long_wavelengths": 0.492, "birefringence_at_589_nm": 2.656, "abbe_number": null, "onset_of_direct_absorption_at_1_per_μm_eV": 2.05, "onset_above_band_gap_eV": 0.4, "onset_of_direct_absorption_at_10_per_μm_eV": 2.13, "direct_absorption_at_589_nm_per_μm": 5.3, "efficiency_of_an_ideal_solar_cell_0.5_μm_thick_by_direct_absorption_percent": 16.4}, "structure": {"cell": {"a": 5.114, "b": 5.395, "c": 10.299}, "sites": [["Ni", "4c", 0, 0.25, 0.112], ["Al", "4c", 0, 0.25, 0.6289], ["S", "4a", 0.7606, 0, 0.25], ["S", "4b", 0.25, 0.9901, 0]], "relaxed_in": "r²SCAN", "starting_structure": "a calculated one from the Alexandria database"}, "ground_state": {"method": "r²SCAN", "program": "dft", "energy_above_hull_meV_per_atom": 52, "magnetic_order": "ferromagnetic"}, "notes_on_the_results": {"notes": ["Every transition is moved up by 1.69 eV, which makes the least direct gap 2.05 eV, as in HSE06. The band gap in HSE06 is 1.65 eV, and without phonons nothing is absorbed between the two.", "The transition across r²SCAN's least direct gap, at the zone-boundary point k = (0, 0, 1), is weak: its Kane energy 2|p|²/m is 0.18 eV, as a mean over polarisations (0.00 along a, 0.00 along b and 0.55 along c). No transition at that point up to 3.0 eV higher has a mean Kane energy of 1 eV. But absorption is strong just above that gap, so the transition across the least direct gap doesn't describe the edge.", "The polarisations' onsets lie close together: their spread, from where one reaches 1 per μm to where all do, is 0.08 eV.", "Up to 9 eV, the mean ε₂, smoothed by 0.1 eV, has peaks of 21 at 2.3 eV, 1.5 at 3.6 eV and 9.3 at 6.2 eV.", "Light of 589 nm lies above the direct gap, so the index there is the real part of a complex one, which we haven't tested and which can change fast with the wavelength. The mean index doesn't rise from 656 nm to 486, where it is 3.74 and 2.27, so it has no Abbe number.", "The mean indices, the absorption, its onsets and the efficiency are from n and k averaged over the three principal polarisations, whose permittivities are the eigenvalues of the complex tensor. The electronic permittivity is the mean of those eigenvalues in the static limit, and so needn't be the mean index squared. At 589 nm the three polarisations have indices of 3.17, 5.42 and 5.83, and coefficients 4πk/λ of 0.22, 1.7 and 14 per μm. Where the polarisations differ much, a real film or powder can be far from their mean, depending on its grains' size and orientation.", "Sunlight (AM1.5G) offers 24.2 mA/cm² above the band gap of 1.65 eV, of which a film 500 nm thick on a mirror, with no reflection at its front, absorbs 13.4 by direct transitions. With only the radiative loss of a perfect absorber with that gap, a film's efficiency would be 16.4%. With so indirect a gap a real film also absorbs with a phonon's help, as silicon does, and could be far more efficient. That is as uncertain as the absorption near the edge.", "The shift exceeds the gap that it corrects, so the strength of the absorption near the edge is uncertain. Where that absorption is strong, the index is uncertain too, even at long wavelengths. In a magnet one shift for all transitions is crude, and those within an ion's own shell, which colour many such crystals, are missing.", "The remaining notes are on the crystal's structure and ground state.", "The crystal's relaxation began in space group I-42d with 8 atoms in the primitive cell, and didn't keep that symmetry."]}, "run_times": {"this_property": ["HSE06 single point with band energies (8 atoms, 48 k-points, bands at 6 k-points, spin-polarised): 39 s on 16 vCPUs (AMD EPYC).", "r²SCAN single point with independent-particle optics (8 atoms, 256 k-points, 73 bands, k·p interpolation between the k-points, spin-polarised): 2.7 min on 4 vCPUs (Intel Xeon).", "r²SCAN single point with independent-particle optics (8 atoms, 256 k-points, 1 k-point for the optics, 21 empty bands, spin-polarised): 2.0 min on 4 vCPUs (Intel Xeon).", "Together these used 29 vCPU-minutes."]}}